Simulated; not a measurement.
{"formula": "Ba3Pt4Ga2", "space_group": "C2/m", "property": "plasma frequency and Fermi velocity", "method": {"name": "r²SCAN", "program": "The DFT code and BoltzTraP2 26.3.1", "known_error": "In our tests on 28 metals, its plasma frequencies missed the measured ones by 13% in the median and were mostly too high, most of all in the magnets Fe and FeSn, at 1.7 and 2.6 times the measured."}, "notes": ["BoltzTraP2 interpolated the bands from 792 irreducible k-points. The sums over the Fermi surface are at 300 K, without spin–orbit coupling. The plasma frequency is Drude's, unscreened. All electrons are taken to have one mean free path λ, which isn't calculated. Correlations that make electrons heavier are left out."], "values": {"plasma_frequency_eV": 2.83, "rms_fermi_velocity_1e5_m_per_s": 4.52, "resistivity_times_mean_free_path_1e-16_ohm_m2": 29.8, "lowest_plasma_frequency_eV": 1.82, "highest_plasma_frequency_eV": 3.77, "resistivity_times_mean_free_path_along_best_axis_1e-16_ohm_m2": 18.2, "resistivity_times_mean_free_path_along_worst_axis_1e-16_ohm_m2": 60.5}, "structure": {"cell": {"a": 12.187, "b": 4.429, "c": 9.189, "beta": 110.47}, "sites": [["Ba", "2a", 0, 0, 0], ["Ba", "4i", 0.3806, 0, 0.3123], ["Pt", "4i", 0.165, 0, 0.4263], ["Pt", "4i", 0.2764, 0, 0.9273], ["Ga", "4i", 0.337, 0, 0.6947]], "relaxed_in": "r²SCAN", "starting_structure": "a calculated one from the Alexandria database"}, "ground_state": {"method": "r²SCAN", "program": "dft", "energy_above_hull_meV_per_atom": 44, "magnetic_order": "none"}, "notes_on_the_results": {"notes": ["The plasma frequency is 3.77 eV along b, 2.54 at 7° from c and 1.82 at 7° from the normal to the bc plane, with a root mean square of 2.83. On their own k-mesh, these sums have 0.39 states per eV and atom at the Fermi level.", "The resistivity times λ is 18.2 × 10⁻¹⁶ Ω m² along b, 34.5 at 9° from c and 60.5 at 9° from the normal to the bc plane, with a harmonic mean of 29.8."]}, "run_times": {"this_property": ["r²SCAN single point with band energies, 5 runs (9 atoms, 240 k-points): from 12 s (bands at 104 k-points) to 28 s (bands at 792 k-points) on 16 vCPUs (AMD EPYC), summing to 1.9 min.", "BoltzTraP2, band interpolation and Boltzmann transport, 3 runs (9 atoms, 4 bands): from 6 s (104 irreducible k-points) to 8 s (792 irreducible k-points) on 4 vCPUs (AMD EPYC), summing to 21 s.", "Together these used 31 vCPU-minutes."]}}